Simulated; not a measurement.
{"formula": "Tb3Ir3Ga8", "space_group": "Immm", "property": "Mössbauer parameters", "of": {"nucleus": "193Ir"}, "method": {"name": "r²SCAN", "program": "our DFT code", "known_error": "These runs use's own PAW data, which differ from the ground state's."}, "notes": ["Spin–orbit coupling is left out, which can move the gradients at and beside Ir. In our tests it moved some heavy elements' by next to nothing, and Bi's in Bi₂Se₃ by over half.", "The remaining notes are on the crystal's structure and ground state.", "Tb is calculated as trivalent, with its 4f electrons held in the core, so their moment and levels are left out. Its PAW file is pslibrary's, regenerated with an added f projector that was set by agreement with VASP.", "The ground state's values with spin–orbit coupling are our DFT code's without it, plus the changes that VASP finds in r²SCAN, since our DFT code can't add it with our PAW files that hold 4f electrons in the core."], "structure": {"cell": {"a": 4.176, "b": 9.774, "c": 12.304}, "sites": [["Tb", "2a", 0, 0, 0], ["Tb", "4i", 0, 0, 0.3299], ["Ir", "2d", 0.5, 0, 0.5], ["Ir", "4h", 0, 0.2218, 0.5], ["Ga", "8l", 0, 0.2844, 0.1227], ["Ga", "8l", 0, 0.37, 0.3301]], "relaxed_in": "r²SCAN", "starting_structure": "a calculated one from the Materials Project"}, "values": {"sites": {"Ir1": {"isomer_shift_mm_per_s": 0.05, "quadrupole_splitting_mm_per_s": -1.26, "Vzz_1e21_V_per_m2": -8.14, "asymmetry": 0.04, "Vzz_axis": "along b"}, "Ir2": {"isomer_shift_mm_per_s": -0.35, "quadrupole_splitting_mm_per_s": -1.0, "Vzz_1e21_V_per_m2": -6.49, "asymmetry": 0.12, "Vzz_axis": "along c"}}, "mean_isomer_shift_mm_per_s": -0.22}, "ground_state": {"method": "r²SCAN", "program": "our DFT code", "energy_above_hull_meV_per_atom": 59, "magnetic_order_without_4f_moments": "none"}, "notes_on_the_results": {"notes": ["The parameters are for atoms at rest. Velocities are for the γ ray of 73 keV. The splitting has the sign of eQVzz, for the ground level's tabulated quadrupole moment Q of +751 mb (Stone, IAEA, INDC(NDS)-0833, 2021). A site's number counts its element's sites in the structure's order.", "By Löwdin's projections in our DFT code, Ir1's d orbitals hold 8.04 electrons, and dxy + dx²−y² − (dxz + dyz)/2 − dz² is +0.10, with z along the axis of Vzz; Ir2's d orbitals hold 8.07 electrons, and dxy + dx²−y² − (dxz + dyz)/2 − dz² is −0.02, with z along the axis of Vzz. These counts move charge from anions to cations, so they compare only between sites with like neighbours, and to about 0.03 electron. A positive imbalance makes Vzz more positive, but uneven p orbitals, which aren't counted, often outweigh it.", "The isomer shift is against Ir metal, from the density at the nucleus by a straight line that is fitted to the measured shifts of 7 sites. So few sites make the known error itself unsure, and five of them are complex ions, which we calculated in salts of our own choice. Any hyperfine field from the 4f moments of Tb is left out."]}, "run_times": {"this_property": ["Our DFT code, r²SCAN single point with electric field gradients (14 atoms, 768 k-points): 2.2 min on 4 vCPUs (Intel Xeon).", "Our DFT code, r²SCAN single point with electric field gradients on a coarser k-mesh as a check (14 atoms, 375 k-points): 18 s on 4 vCPUs (AMD EPYC).", "Our DFT code, r²SCAN single point (14 atoms, 375 k-points): 15 s on 16 vCPUs (AMD EPYC).", "Together these used 14 vCPU-minutes."]}}